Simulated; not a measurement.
{"formula": "MnSiO3", "space_group": "P-1", "property": "shifts of the vibrations at Γ with pressure", "method": {"name": "harmonic modes at Γ, from force constants by displacements in r²SCAN+U, in cells with 2% less and more volume, with the shape and atoms relaxed, in the same magnetic order", "program": "The DFT code, with our own scripts for the modes and their slopes", "known_error": "We haven't tested a magnet's slopes against measurement, but in 14 insulators without moments, half of 62 measured slopes, all under 10 cm⁻¹ per GPa, were met within 0.4."}, "notes": ["A Grüneisen parameter is −d ln ν/d ln V, and a slope is that times the frequency over the bulk modulus, both at zero pressure and 0 K.", "In our tests, two codes' Grüneisen parameters differed by up to 0.15 for lines above 170 cm⁻¹, and mostly by up to 0.4 for those from 90 to 150, and none under 90 was compared. For a line near 90 cm⁻¹ that pressure softens fast, they were −5.9 and −4.4.", "Polar modes are taken at their transverse frequencies.", "The magnetic order lowers the symmetry, and so splits some lines. Their means are given.", "The cell's angles change too, so the axes' changes needn't add up to the volume's.", "The remaining notes are on the crystal's structure and ground state.", "In our tests on oxides of divalent Mn or Ni, the gap in r²SCAN with a U was mostly too narrow, by up to 1.8 eV.", "r²SCAN+U can choose the wrong magnetic order, or give one to a crystal that really has none."], "caution": "The crystal's structure or ground state is in some doubt; see the notes after the results.", "structure": {"cell": {"a": 6.706, "b": 7.642, "c": 11.86, "alpha": 105.6, "beta": 92.3, "gamma": 94.4}, "sites": [["Mn", "2i", 0.0285, 0.1229, 0.1467], ["Mn", "2i", 0.1296, 0.316, 0.4455], ["Mn", "2i", 0.1851, 0.5089, 0.7292], ["Mn", "2i", 0.2004, 0.6986, 0.0278], ["Mn", "2i", 0.3464, 0.9657, 0.2925], ["Si", "2i", 0.1507, 0.076, 0.6538], ["Si", "2i", 0.2456, 0.2545, 0.9091], ["Si", "2i", 0.2989, 0.5486, 0.2662], ["Si", "2i", 0.3628, 0.7404, 0.5335], ["Si", "2i", 0.4967, 0.2237, 0.1226], ["O", "2i", 0.0426, 0.0441, 0.3187], ["O", "2i", 0.0587, 0.1544, 0.9587], ["O", "2i", 0.1063, 0.2515, 0.6107], ["O", "2i", 0.11, 0.4053, 0.2689], ["O", "2i", 0.1858, 0.4511, 0.9032], ["O", "2i", 0.1954, 0.5995, 0.5658], ["O", "2i", 0.2603, 0.6961, 0.1951], ["O", "2i", 0.2664, 0.7982, 0.8704], ["O", "2i", 0.2824, 0.9449, 0.5589], ["O", "2i", 0.2984, 0.1398, 0.7765], ["O", "2i", 0.339, 0.0696, 0.1435], ["O", "2i", 0.3897, 0.6762, 0.3932], ["O", "2i", 0.4196, 0.23, 0.3997], ["O", "2i", 0.4481, 0.2587, 0.9927], ["O", "2i", 0.484, 0.4265, 0.2161]], "relaxed_in": "r²SCAN+U (U = 1.7 eV on Mn)", "starting_structure": "a measured one from the Crystallography Open Database"}, "values": {"highest_mode_slope_cm-1_per_GPa": 1.6, "highest_mode_gruneisen_parameter": 0.15, "least_gruneisen_parameter_of_modes_from_50_cm-1": -0.6, "modes": [{"frequency_cm-1": 62, "symmetry": "Ag", "allowed_in": "Raman", "gruneisen_parameter": -0.3, "slope_cm-1_per_GPa": -0.2, "kinetic_energy_and_motion": "Mn 64%, O 26%"}, {"frequency_cm-1": 64, "symmetry": "Au", "allowed_in": "infrared", "gruneisen_parameter": 0.8, "slope_cm-1_per_GPa": 0.5, "kinetic_energy_and_motion": "O 45%, Mn 44%"}, {"frequency_cm-1": 77, "symmetry": "Ag", "allowed_in": "Raman", "gruneisen_parameter": -0.2, "slope_cm-1_per_GPa": -0.2, "kinetic_energy_and_motion": "Mn 50%, O 40%"}, {"frequency_cm-1": 85, "symmetry": "Au", "allowed_in": "infrared", "gruneisen_parameter": -0.6, "slope_cm-1_per_GPa": -0.5, "kinetic_energy_and_motion": "Mn 70%, O 22%"}, {"frequency_cm-1": 92, "symmetry": "Ag", "allowed_in": "Raman", "gruneisen_parameter": 0.5, "slope_cm-1_per_GPa": 0.5, "kinetic_energy_and_motion": "Mn 52%, O 33%"}, {"frequency_cm-1": 98, "symmetry": "Ag", "allowed_in": "Raman", "gruneisen_parameter": 0.5, "slope_cm-1_per_GPa": 0.5, "kinetic_energy_and_motion": "O 46%, Mn 38%, Si 15%"}, {"frequency_cm-1": 104, "symmetry": "Au", "allowed_in": "infrared", "gruneisen_parameter": -0.1, "slope_cm-1_per_GPa": -0.1, "kinetic_energy_and_motion": "Mn 57%, O 32%"}, {"frequency_cm-1": 107, "symmetry": "Ag", "allowed_in": "Raman", "gruneisen_parameter": -0.2, "slope_cm-1_per_GPa": -0.2, "kinetic_energy_and_motion": "Mn 68%, O 19%"}, {"frequency_cm-1": 113, "symmetry": "Ag", "allowed_in": "Raman", "gruneisen_parameter": 0.8, "slope_cm-1_per_GPa": 0.8, "kinetic_energy_and_motion": "O 48%, Mn 37%"}, {"frequency_cm-1": 116, "symmetry": "Au", "allowed_in": "infrared", "gruneisen_parameter": 0.8, "slope_cm-1_per_GPa": 1.0, "kinetic_energy_and_motion": "Mn 74%, O 20%"}, {"frequency_cm-1": 122, "symmetry": "Au", "allowed_in": "infrared", "gruneisen_parameter": 1.8, "slope_cm-1_per_GPa": 2.2, "kinetic_energy_and_motion": "Mn 65%, O 25%"}, {"frequency_cm-1": 122, "symmetry": "Ag", "allowed_in": "Raman", "gruneisen_parameter": 0.2, "slope_cm-1_per_GPa": 0.2, "kinetic_energy_and_motion": "Mn 59%, O 28%"}, {"frequency_cm-1": 126, "symmetry": "Ag", "allowed_in": "Raman", "gruneisen_parameter": 1.8, "slope_cm-1_per_GPa": 2.2, "kinetic_energy_and_motion": "Mn 60%, O 28%"}, {"frequency_cm-1": 128, "symmetry": "Au", "allowed_in": "infrared", "gruneisen_parameter": -0.3, "slope_cm-1_per_GPa": -0.3, "kinetic_energy_and_motion": "Mn 67%, O 25%"}, {"frequency_cm-1": 132, "symmetry": "Au", "allowed_in": "infrared", "gruneisen_parameter": 0.7, "slope_cm-1_per_GPa": 0.9, "kinetic_energy_and_motion": "Mn 63%, O 31%"}, {"frequency_cm-1": 133, "symmetry": "Ag", "allowed_in": "Raman", "gruneisen_parameter": 2.0, "slope_cm-1_per_GPa": 2.7, "kinetic_energy_and_motion": "Mn 76%, O 18%"}, {"frequency_cm-1": 138, "symmetry": "Ag", "allowed_in": "Raman", "gruneisen_parameter": 1.0, "slope_cm-1_per_GPa": 1.3, "kinetic_energy_and_motion": "Mn 64%, O 32%"}, {"frequency_cm-1": 139, "symmetry": "Au", "allowed_in": "infrared", "gruneisen_parameter": 0.2, "slope_cm-1_per_GPa": 0.3, "kinetic_energy_and_motion": "Mn 63%, O 27%"}, {"frequency_cm-1": 144, "symmetry": "Ag", "allowed_in": "Raman", "gruneisen_parameter": 1.3, "slope_cm-1_per_GPa": 1.9, "kinetic_energy_and_motion": "Mn 72%, O 20%"}, {"frequency_cm-1": 149, "symmetry": "Au", "allowed_in": "infrared", "gruneisen_parameter": 2.7, "slope_cm-1_per_GPa": 4.0, "kinetic_energy_and_motion": "O 46%, Mn 43%"}, {"frequency_cm-1": 150, "symmetry": "Au", "allowed_in": "infrared", "gruneisen_parameter": 1.0, "slope_cm-1_per_GPa": 1.4, "kinetic_energy_and_motion": "Mn 49%, O 39%"}, {"frequency_cm-1": 153, "symmetry": "Ag", "allowed_in": "Raman", "gruneisen_parameter": 1.7, "slope_cm-1_per_GPa": 2.6, "kinetic_energy_and_motion": "O 58%, Mn 31%"}, {"frequency_cm-1": 158, "symmetry": "Ag", "allowed_in": "Raman", "gruneisen_parameter": 0.9, "slope_cm-1_per_GPa": 1.4, "kinetic_energy_and_motion": "Mn 49%, O 38%"}, {"frequency_cm-1": 160, "symmetry": "Au", "allowed_in": "infrared", "gruneisen_parameter": 1.4, "slope_cm-1_per_GPa": 2.2, "kinetic_energy_and_motion": "Mn 83%"}, {"frequency_cm-1": 161, "symmetry": "Ag", "allowed_in": "Raman", "gruneisen_parameter": 1.0, "slope_cm-1_per_GPa": 1.7, "kinetic_energy_and_motion": "Mn 44%, O 38%, Si 18%"}, {"frequency_cm-1": 167, "symmetry": "Au", "allowed_in": "infrared", "gruneisen_parameter": 1.0, "slope_cm-1_per_GPa": 1.7, "kinetic_energy_and_motion": "O 50%, Mn 44%"}, {"frequency_cm-1": 168, "symmetry": "Ag", "allowed_in": "Raman", "gruneisen_parameter": 1.0, "slope_cm-1_per_GPa": 1.6, "kinetic_energy_and_motion": "Mn 49%, O 40%"}, {"frequency_cm-1": 173, "symmetry": "Ag", "allowed_in": "Raman", "gruneisen_parameter": 1.04, "slope_cm-1_per_GPa": 1.8, "kinetic_energy_and_motion": "Mn 72%, O 20%"}, {"frequency_cm-1": 177, "symmetry": "Au", "allowed_in": "infrared", "gruneisen_parameter": 1.12, "slope_cm-1_per_GPa": 2.0, "kinetic_energy_and_motion": "Mn 46%, O 40%"}, {"frequency_cm-1": 179, "symmetry": "Ag", "allowed_in": "Raman", "gruneisen_parameter": 0.53, "slope_cm-1_per_GPa": 0.9, "kinetic_energy_and_motion": "Mn 50%, O 38%"}, {"frequency_cm-1": 185, "symmetry": "Au", "allowed_in": "infrared", "gruneisen_parameter": 1.1, "slope_cm-1_per_GPa": 2.0, "kinetic_energy_and_motion": "Mn 50%, O 40%"}, {"frequency_cm-1": 190, "symmetry": "Au", "allowed_in": "infrared", "gruneisen_parameter": 1.36, "slope_cm-1_per_GPa": 2.6, "kinetic_energy_and_motion": "O 52%, Mn 33%, Si 16%"}, {"frequency_cm-1": 192, "symmetry": "Ag", "allowed_in": "Raman", "gruneisen_parameter": 1.2, "slope_cm-1_per_GPa": 2.3, "kinetic_energy_and_motion": "O 43%, Mn 42%, Si 15%"}, {"frequency_cm-1": 196, "symmetry": "Au", "allowed_in": "infrared", "gruneisen_parameter": 1.23, "slope_cm-1_per_GPa": 2.4, "kinetic_energy_and_motion": "O 52%, Mn 33%"}, {"frequency_cm-1": 199, "symmetry": "Ag", "allowed_in": "Raman", "gruneisen_parameter": 1.04, "slope_cm-1_per_GPa": 2.1, "kinetic_energy_and_motion": "Mn 58%, O 33%"}, {"frequency_cm-1": 202, "symmetry": "Ag", "allowed_in": "Raman", "gruneisen_parameter": 0.91, "slope_cm-1_per_GPa": 1.8, "kinetic_energy_and_motion": "O 61%, Mn 29%"}, {"frequency_cm-1": 203, "symmetry": "Au", "allowed_in": "infrared", "gruneisen_parameter": 0.8, "slope_cm-1_per_GPa": 1.6, "kinetic_energy_and_motion": "O 56%, Mn 30%"}, {"frequency_cm-1": 210, "symmetry": "Au", "allowed_in": "infrared", "gruneisen_parameter": 1.45, "slope_cm-1_per_GPa": 3.0, "kinetic_energy_and_motion": "Mn 52%, O 43%"}, {"frequency_cm-1": 212, "symmetry": "Ag", "allowed_in": "Raman", "gruneisen_parameter": 1.15, "slope_cm-1_per_GPa": 2.4, "kinetic_energy_and_motion": "O 51%, Mn 37%"}, {"frequency_cm-1": 219, "symmetry": "Ag", "allowed_in": "Raman", "gruneisen_parameter": 1.36, "slope_cm-1_per_GPa": 3.0, "kinetic_energy_and_motion": "O 46%, Mn 42%"}, {"frequency_cm-1": 221, "symmetry": "Au", "allowed_in": "infrared", "gruneisen_parameter": 0.94, "slope_cm-1_per_GPa": 2.1, "kinetic_energy_and_motion": "O 48%, Mn 45%"}, {"frequency_cm-1": 223, "symmetry": "Au", "allowed_in": "infrared", "gruneisen_parameter": 0.88, "slope_cm-1_per_GPa": 1.9, "kinetic_energy_and_motion": "O 54%, Mn 36%"}, {"frequency_cm-1": 226, "symmetry": "Ag", "allowed_in": "Raman", "gruneisen_parameter": 1.62, "slope_cm-1_per_GPa": 3.6, "kinetic_energy_and_motion": "O 63%, Mn 32%"}, {"frequency_cm-1": 233, "symmetry": "Ag", "allowed_in": "Raman", "gruneisen_parameter": 0.96, "slope_cm-1_per_GPa": 2.2, "kinetic_energy_and_motion": "O 48%, Mn 35%, Si 18%"}, {"frequency_cm-1": 234, "symmetry": "Au", "allowed_in": "infrared", "gruneisen_parameter": 0.85, "slope_cm-1_per_GPa": 2.0, "kinetic_energy_and_motion": "O 74%, Mn 19%"}, {"frequency_cm-1": 237, "symmetry": "Au", "allowed_in": "infrared", "gruneisen_parameter": 2.06, "slope_cm-1_per_GPa": 4.9, "kinetic_energy_and_motion": "O 57%, Mn 35%"}, {"frequency_cm-1": 238, "symmetry": "Ag", "allowed_in": "Raman", "gruneisen_parameter": 1.24, "slope_cm-1_per_GPa": 2.9, "kinetic_energy_and_motion": "O 66%, Mn 23%"}, {"frequency_cm-1": 242, "symmetry": "Au", "allowed_in": "infrared", "gruneisen_parameter": 1.8, "slope_cm-1_per_GPa": 4.3, "kinetic_energy_and_motion": "O 62%, Mn 30%"}, {"frequency_cm-1": 247, "symmetry": "Ag", "allowed_in": "Raman", "gruneisen_parameter": 1.52, "slope_cm-1_per_GPa": 3.7, "kinetic_energy_and_motion": "O 72%, Mn 17%"}, {"frequency_cm-1": 252, "symmetry": "Ag", "allowed_in": "Raman", "gruneisen_parameter": 1.22, "slope_cm-1_per_GPa": 3.0, "kinetic_energy_and_motion": "O 67%, Mn 26%"}, {"frequency_cm-1": 256, "symmetry": "Ag", "allowed_in": "Raman", "gruneisen_parameter": 0.93, "slope_cm-1_per_GPa": 2.4, "kinetic_energy_and_motion": "O 68%, Mn 19%"}, {"frequency_cm-1": 258, "symmetry": "Au", "allowed_in": "infrared", "gruneisen_parameter": 1.15, "slope_cm-1_per_GPa": 2.9, "kinetic_energy_and_motion": "O 73%, Mn 16%"}, {"frequency_cm-1": 264, "symmetry": "Au", "allowed_in": "infrared", "gruneisen_parameter": 0.84, "slope_cm-1_per_GPa": 2.2, "kinetic_energy_and_motion": "O 69%, Mn 16%, Si 15%"}, {"frequency_cm-1": 265, "symmetry": "Ag", "allowed_in": "Raman", "gruneisen_parameter": 1.19, "slope_cm-1_per_GPa": 3.1, "kinetic_energy_and_motion": "O 68%, Mn 23%"}, {"frequency_cm-1": 270, "symmetry": "Ag", "allowed_in": "Raman", "gruneisen_parameter": 1.03, "slope_cm-1_per_GPa": 2.8, "kinetic_energy_and_motion": "O 72%, Mn 17%"}, {"frequency_cm-1": 272, "symmetry": "Au", "allowed_in": "infrared", "gruneisen_parameter": 0.85, "slope_cm-1_per_GPa": 2.3, "kinetic_energy_and_motion": "O 66%, Mn 29%"}, {"frequency_cm-1": 276, "symmetry": "Ag", "allowed_in": "Raman", "gruneisen_parameter": 0.97, "slope_cm-1_per_GPa": 2.7, "kinetic_energy_and_motion": "O 72%, Mn 17%"}, {"frequency_cm-1": 285, "symmetry": "Au", "allowed_in": "infrared", "gruneisen_parameter": 0.97, "slope_cm-1_per_GPa": 2.7, "kinetic_energy_and_motion": "O 67%, Mn 19%"}, {"frequency_cm-1": 292, "symmetry": "Au", "allowed_in": "infrared", "gruneisen_parameter": 1.17, "slope_cm-1_per_GPa": 3.4, "kinetic_energy_and_motion": "O 70%, Mn 20%"}, {"frequency_cm-1": 295, "symmetry": "Ag", "allowed_in": "Raman", "gruneisen_parameter": 1.25, "slope_cm-1_per_GPa": 3.6, "kinetic_energy_and_motion": "O 62%, Mn 24%"}, {"frequency_cm-1": 299, "symmetry": "Au", "allowed_in": "infrared", "gruneisen_parameter": 1.31, "slope_cm-1_per_GPa": 3.9, "kinetic_energy_and_motion": "O 72%, Mn 18%"}, {"frequency_cm-1": 304, "symmetry": "Au", "allowed_in": "infrared", "gruneisen_parameter": 0.86, "slope_cm-1_per_GPa": 2.6, "kinetic_energy_and_motion": "O 76%"}, {"frequency_cm-1": 311, "symmetry": "Ag", "allowed_in": "Raman", "gruneisen_parameter": 0.64, "slope_cm-1_per_GPa": 2.0, "kinetic_energy_and_motion": "O 80%"}, {"frequency_cm-1": 317, "symmetry": "Au", "allowed_in": "infrared", "gruneisen_parameter": 0.97, "slope_cm-1_per_GPa": 3.0, "kinetic_energy_and_motion": "O 64%, Mn 19%, Si 17%"}, {"frequency_cm-1": 320, "symmetry": "Ag", "allowed_in": "Raman", "gruneisen_parameter": 0.81, "slope_cm-1_per_GPa": 2.6, "kinetic_energy_and_motion": "O 86%"}, {"frequency_cm-1": 323, "symmetry": "Ag", "allowed_in": "Raman", "gruneisen_parameter": 0.91, "slope_cm-1_per_GPa": 2.9, "kinetic_energy_and_motion": "O 78%, Si 15%"}, {"frequency_cm-1": 328, "symmetry": "Ag", "allowed_in": "Raman", "gruneisen_parameter": 1.04, "slope_cm-1_per_GPa": 3.4, "kinetic_energy_and_motion": "O 76%"}, {"frequency_cm-1": 329, "symmetry": "Au", "allowed_in": "infrared", "gruneisen_parameter": 0.88, "slope_cm-1_per_GPa": 2.9, "kinetic_energy_and_motion": "O 75%"}, {"frequency_cm-1": 341, "symmetry": "Au", "allowed_in": "infrared", "gruneisen_parameter": 0.58, "slope_cm-1_per_GPa": 2.0, "kinetic_energy_and_motion": "O 85%"}, {"frequency_cm-1": 347, "symmetry": "Ag", "allowed_in": "Raman", "gruneisen_parameter": 0.57, "slope_cm-1_per_GPa": 1.9, "kinetic_energy_and_motion": "O 76%"}, {"frequency_cm-1": 349, "symmetry": "Au", "allowed_in": "infrared", "gruneisen_parameter": 0.57, "slope_cm-1_per_GPa": 2.0, "kinetic_energy_and_motion": "O 79%"}, {"frequency_cm-1": 356, "symmetry": "Ag", "allowed_in": "Raman", "gruneisen_parameter": 0.63, "slope_cm-1_per_GPa": 2.2, "kinetic_energy_and_motion": "O 79%"}, {"frequency_cm-1": 359, "symmetry": "Au", "allowed_in": "infrared", "gruneisen_parameter": 0.68, "slope_cm-1_per_GPa": 2.4, "kinetic_energy_and_motion": "O 75%, Si 20%"}, {"frequency_cm-1": 365, "symmetry": "Au", "allowed_in": "infrared", "gruneisen_parameter": 0.61, "slope_cm-1_per_GPa": 2.2, "kinetic_energy_and_motion": "O 83%"}, {"frequency_cm-1": 370, "symmetry": "Ag", "allowed_in": "Raman", "gruneisen_parameter": 0.74, "slope_cm-1_per_GPa": 2.7, "kinetic_energy_and_motion": "O 75%, Si 17%"}, {"frequency_cm-1": 377, "symmetry": "Au", "allowed_in": "infrared", "gruneisen_parameter": 0.53, "slope_cm-1_per_GPa": 2.0, "kinetic_energy_and_motion": "O 73%, Si 23%"}, {"frequency_cm-1": 381, "symmetry": "Ag", "allowed_in": "Raman", "gruneisen_parameter": 0.47, "slope_cm-1_per_GPa": 1.8, "kinetic_energy_and_motion": "O 79%, Si 18%"}, {"frequency_cm-1": 386, "symmetry": "Au", "allowed_in": "infrared", "gruneisen_parameter": 0.4, "slope_cm-1_per_GPa": 1.5, "kinetic_energy_and_motion": "O 73%, Si 21%"}, {"frequency_cm-1": 395, "symmetry": "Ag", "allowed_in": "Raman", "gruneisen_parameter": 0.43, "slope_cm-1_per_GPa": 1.7, "kinetic_energy_and_motion": "O 67%, Si 27%"}, {"frequency_cm-1": 403, "symmetry": "Ag", "allowed_in": "Raman", "gruneisen_parameter": 0.65, "slope_cm-1_per_GPa": 2.6, "kinetic_energy_and_motion": "O 86%"}, {"frequency_cm-1": 408, "symmetry": "Au", "allowed_in": "infrared", "gruneisen_parameter": 0.49, "slope_cm-1_per_GPa": 2.0, "kinetic_energy_and_motion": "O 85%"}, {"frequency_cm-1": 414, "symmetry": "Ag", "allowed_in": "Raman", "gruneisen_parameter": 0.53, "slope_cm-1_per_GPa": 2.2, "kinetic_energy_and_motion": "O 70%, Si 26%"}, {"frequency_cm-1": 418, "symmetry": "Au", "allowed_in": "infrared", "gruneisen_parameter": 0.61, "slope_cm-1_per_GPa": 2.5, "kinetic_energy_and_motion": "O 72%, Si 24%"}, {"frequency_cm-1": 428, "symmetry": "Au", "allowed_in": "infrared", "gruneisen_parameter": 0.45, "slope_cm-1_per_GPa": 1.9, "kinetic_energy_and_motion": "O 72%, Si 25%"}, {"frequency_cm-1": 429, "symmetry": "Ag", "allowed_in": "Raman", "gruneisen_parameter": 0.43, "slope_cm-1_per_GPa": 1.8, "kinetic_energy_and_motion": "O 75%, Si 21%"}, {"frequency_cm-1": 447, "symmetry": "Au", "allowed_in": "infrared", "gruneisen_parameter": 0.54, "slope_cm-1_per_GPa": 2.4, "kinetic_energy_and_motion": "O 76%, Si 21%"}, {"frequency_cm-1": 452, "symmetry": "Au", "allowed_in": "infrared", "gruneisen_parameter": 0.37, "slope_cm-1_per_GPa": 1.7, "kinetic_energy_and_motion": "O 74%, Si 24%"}, {"frequency_cm-1": 452, "symmetry": "Ag", "allowed_in": "Raman", "gruneisen_parameter": 0.42, "slope_cm-1_per_GPa": 1.9, "kinetic_energy_and_motion": "O 75%, Si 22%"}, {"frequency_cm-1": 463, "symmetry": "Au", "allowed_in": "infrared", "gruneisen_parameter": 0.4, "slope_cm-1_per_GPa": 1.9, "kinetic_energy_and_motion": "O 84%"}, {"frequency_cm-1": 463, "symmetry": "Ag", "allowed_in": "Raman", "gruneisen_parameter": 0.19, "slope_cm-1_per_GPa": 0.9, "kinetic_energy_and_motion": "O 71%, Si 25%"}, {"frequency_cm-1": 466, "symmetry": "Ag", "allowed_in": "Raman", "gruneisen_parameter": 0.31, "slope_cm-1_per_GPa": 1.4, "kinetic_energy_and_motion": "O 77%, Si 21%"}, {"frequency_cm-1": 473, "symmetry": "Ag", "allowed_in": "Raman", "gruneisen_parameter": 0.46, "slope_cm-1_per_GPa": 2.1, "kinetic_energy_and_motion": "O 75%, Si 20%"}, {"frequency_cm-1": 475, "symmetry": "Au", "allowed_in": "infrared", "gruneisen_parameter": 0.45, "slope_cm-1_per_GPa": 2.1, "kinetic_energy_and_motion": "O 70%, Si 29%"}, {"frequency_cm-1": 480, "symmetry": "Au", "allowed_in": "infrared", "gruneisen_parameter": 0.54, "slope_cm-1_per_GPa": 2.6, "kinetic_energy_and_motion": "O 77%, Si 19%"}, {"frequency_cm-1": 488, "symmetry": "Au", "allowed_in": "infrared", "gruneisen_parameter": 0.32, "slope_cm-1_per_GPa": 1.5, "kinetic_energy_and_motion": "O 80%, Si 17%"}, {"frequency_cm-1": 488, "symmetry": "Ag", "allowed_in": "Raman", "gruneisen_parameter": 0.31, "slope_cm-1_per_GPa": 1.5, "kinetic_energy_and_motion": "O 86%"}, {"frequency_cm-1": 493, "symmetry": "Au", "allowed_in": "infrared", "gruneisen_parameter": 0.41, "slope_cm-1_per_GPa": 2.0, "kinetic_energy_and_motion": "O 85%"}, {"frequency_cm-1": 499, "symmetry": "Ag", "allowed_in": "Raman", "gruneisen_parameter": 0.37, "slope_cm-1_per_GPa": 1.8, "kinetic_energy_and_motion": "O 73%, Si 22%"}, {"frequency_cm-1": 503, "symmetry": "Ag", "allowed_in": "Raman", "gruneisen_parameter": 0.54, "slope_cm-1_per_GPa": 2.7, "kinetic_energy_and_motion": "O 79%, Si 19%"}, {"frequency_cm-1": 507, "symmetry": "Ag", "allowed_in": "Raman", "gruneisen_parameter": 0.37, "slope_cm-1_per_GPa": 1.9, "kinetic_energy_and_motion": "O 71%, Si 25%"}, {"frequency_cm-1": 508, "symmetry": "Au", "allowed_in": "infrared", "gruneisen_parameter": 0.19, "slope_cm-1_per_GPa": 0.9, "kinetic_energy_and_motion": "O 69%, Si 26%"}, {"frequency_cm-1": 523, "symmetry": "Au", "allowed_in": "infrared", "gruneisen_parameter": 0.37, "slope_cm-1_per_GPa": 1.9, "kinetic_energy_and_motion": "O 75%, Si 22%"}, {"frequency_cm-1": 536, "symmetry": "Ag", "allowed_in": "Raman", "gruneisen_parameter": 0.42, "slope_cm-1_per_GPa": 2.2, "kinetic_energy_and_motion": "O 76%, Si 21%"}, {"frequency_cm-1": 547, "symmetry": "Ag", "allowed_in": "Raman", "gruneisen_parameter": 0.45, "slope_cm-1_per_GPa": 2.5, "kinetic_energy_and_motion": "O 78%, Si 18%"}, {"frequency_cm-1": 548, "symmetry": "Au", "allowed_in": "infrared", "gruneisen_parameter": 0.45, "slope_cm-1_per_GPa": 2.4, "kinetic_energy_and_motion": "O 75%, Si 19%"}, {"frequency_cm-1": 564, "symmetry": "Ag", "allowed_in": "Raman", "gruneisen_parameter": 0.43, "slope_cm-1_per_GPa": 2.4, "kinetic_energy_and_motion": "O 72%, Si 25%"}, {"frequency_cm-1": 568, "symmetry": "Au", "allowed_in": "infrared", "gruneisen_parameter": 0.4, "slope_cm-1_per_GPa": 2.3, "kinetic_energy_and_motion": "O 75%, Si 23%"}, {"frequency_cm-1": 651, "symmetry": "Au", "allowed_in": "infrared", "gruneisen_parameter": 0.51, "slope_cm-1_per_GPa": 3.3, "kinetic_energy_and_motion": "O 52%, Si 47%"}, {"frequency_cm-1": 657, "symmetry": "Au", "allowed_in": "infrared", "gruneisen_parameter": 0.54, "slope_cm-1_per_GPa": 3.5, "kinetic_energy_and_motion": "O 69%, Si 30%"}, {"frequency_cm-1": 657, "symmetry": "Ag", "allowed_in": "Raman", "gruneisen_parameter": 0.56, "slope_cm-1_per_GPa": 3.6, "kinetic_energy_and_motion": "O 66%, Si 34%"}, {"frequency_cm-1": 665, "symmetry": "Ag", "allowed_in": "Raman", "gruneisen_parameter": 0.55, "slope_cm-1_per_GPa": 3.6, "kinetic_energy_and_motion": "O 61%, Si 38%"}, {"frequency_cm-1": 680, "symmetry": "Ag", "allowed_in": "Raman", "gruneisen_parameter": 0.4, "slope_cm-1_per_GPa": 2.7, "kinetic_energy_and_motion": "O 59%, Si 40%"}, {"frequency_cm-1": 689, "symmetry": "Au", "allowed_in": "infrared", "gruneisen_parameter": 0.45, "slope_cm-1_per_GPa": 3.1, "kinetic_energy_and_motion": "O 64%, Si 36%"}, {"frequency_cm-1": 718, "symmetry": "Au", "allowed_in": "infrared", "gruneisen_parameter": 0.32, "slope_cm-1_per_GPa": 2.3, "kinetic_energy_and_motion": "Si 72%, O 28%; stretches Si–O"}, {"frequency_cm-1": 727, "symmetry": "Ag", "allowed_in": "Raman", "gruneisen_parameter": 0.3, "slope_cm-1_per_GPa": 2.1, "kinetic_energy_and_motion": "Si 73%, O 27%; stretches Si–O"}, {"frequency_cm-1": 729, "symmetry": "Au", "allowed_in": "infrared", "gruneisen_parameter": 0.24, "slope_cm-1_per_GPa": 1.7, "kinetic_energy_and_motion": "Si 74%, O 26%; stretches Si–O"}, {"frequency_cm-1": 742, "symmetry": "Ag", "allowed_in": "Raman", "gruneisen_parameter": 0.31, "slope_cm-1_per_GPa": 2.3, "kinetic_energy_and_motion": "Si 69%, O 31%; stretches Si–O"}, {"frequency_cm-1": 865, "symmetry": "Au", "allowed_in": "infrared", "gruneisen_parameter": 0.75, "slope_cm-1_per_GPa": 6.4, "kinetic_energy_and_motion": "O 74%, Si 26%; stretches Si–O"}, {"frequency_cm-1": 869, "symmetry": "Ag", "allowed_in": "Raman", "gruneisen_parameter": 0.72, "slope_cm-1_per_GPa": 6.2, "kinetic_energy_and_motion": "O 74%, Si 26%; stretches Si–O"}, {"frequency_cm-1": 880, "symmetry": "Au", "allowed_in": "infrared", "gruneisen_parameter": 0.69, "slope_cm-1_per_GPa": 6.0, "kinetic_energy_and_motion": "O 69%, Si 31%; stretches Si–O"}, {"frequency_cm-1": 883, "symmetry": "Ag", "allowed_in": "Raman", "gruneisen_parameter": 0.68, "slope_cm-1_per_GPa": 6.0, "kinetic_energy_and_motion": "O 70%, Si 30%; stretches Si–O"}, {"frequency_cm-1": 905, "symmetry": "Ag", "allowed_in": "Raman", "gruneisen_parameter": 0.6, "slope_cm-1_per_GPa": 5.4, "kinetic_energy_and_motion": "O 64%, Si 36%; stretches Si–O"}, {"frequency_cm-1": 907, "symmetry": "Au", "allowed_in": "infrared", "gruneisen_parameter": 0.69, "slope_cm-1_per_GPa": 6.2, "kinetic_energy_and_motion": "O 63%, Si 37%; stretches Si–O"}, {"frequency_cm-1": 915, "symmetry": "Au", "allowed_in": "infrared", "gruneisen_parameter": 0.6, "slope_cm-1_per_GPa": 5.5, "kinetic_energy_and_motion": "O 64%, Si 36%; stretches Si–O"}, {"frequency_cm-1": 926, "symmetry": "Ag", "allowed_in": "Raman", "gruneisen_parameter": 0.63, "slope_cm-1_per_GPa": 5.8, "kinetic_energy_and_motion": "O 65%, Si 35%; stretches Si–O"}, {"frequency_cm-1": 939, "symmetry": "Au", "allowed_in": "infrared", "gruneisen_parameter": 0.43, "slope_cm-1_per_GPa": 4.0, "kinetic_energy_and_motion": "O 69%, Si 31%; stretches Si–O"}, {"frequency_cm-1": 950, "symmetry": "Ag", "allowed_in": "Raman", "gruneisen_parameter": 0.33, "slope_cm-1_per_GPa": 3.1, "kinetic_energy_and_motion": "O 72%, Si 28%; stretches Si–O"}, {"frequency_cm-1": 952, "symmetry": "Au", "allowed_in": "infrared", "gruneisen_parameter": 0.33, "slope_cm-1_per_GPa": 3.1, "kinetic_energy_and_motion": "O 72%, Si 28%; stretches Si–O"}, {"frequency_cm-1": 969, "symmetry": "Au", "allowed_in": "infrared", "gruneisen_parameter": 0.61, "slope_cm-1_per_GPa": 5.9, "kinetic_energy_and_motion": "O 65%, Si 35%; stretches Si–O"}, {"frequency_cm-1": 970, "symmetry": "Ag", "allowed_in": "Raman", "gruneisen_parameter": 0.7, "slope_cm-1_per_GPa": 6.8, "kinetic_energy_and_motion": "O 66%, Si 34%; stretches Si–O"}, {"frequency_cm-1": 975, "symmetry": "Ag", "allowed_in": "Raman", "gruneisen_parameter": 0.49, "slope_cm-1_per_GPa": 4.7, "kinetic_energy_and_motion": "O 64%, Si 36%; stretches Si–O"}, {"frequency_cm-1": 976, "symmetry": "Au", "allowed_in": "infrared", "gruneisen_parameter": 0.55, "slope_cm-1_per_GPa": 5.3, "kinetic_energy_and_motion": "O 63%, Si 37%; stretches Si–O"}, {"frequency_cm-1": 983, "symmetry": "Ag", "allowed_in": "Raman", "gruneisen_parameter": 0.57, "slope_cm-1_per_GPa": 5.5, "kinetic_energy_and_motion": "O 65%, Si 35%; stretches Si–O"}, {"frequency_cm-1": 988, "symmetry": "Ag", "allowed_in": "Raman", "gruneisen_parameter": 0.58, "slope_cm-1_per_GPa": 5.7, "kinetic_energy_and_motion": "O 61%, Si 38%; stretches Si–O"}, {"frequency_cm-1": 994, "symmetry": "Au", "allowed_in": "infrared", "gruneisen_parameter": 0.53, "slope_cm-1_per_GPa": 5.2, "kinetic_energy_and_motion": "O 64%, Si 36%; stretches Si–O"}, {"frequency_cm-1": 997, "symmetry": "Ag", "allowed_in": "Raman", "gruneisen_parameter": 0.63, "slope_cm-1_per_GPa": 6.2, "kinetic_energy_and_motion": "O 58%, Si 42%; stretches Si–O"}, {"frequency_cm-1": 1002, "symmetry": "Au", "allowed_in": "infrared", "gruneisen_parameter": 0.41, "slope_cm-1_per_GPa": 4.0, "kinetic_energy_and_motion": "O 74%, Si 25%; stretches Si–O"}, {"frequency_cm-1": 1008, "symmetry": "Au", "allowed_in": "infrared", "gruneisen_parameter": 0.61, "slope_cm-1_per_GPa": 6.1, "kinetic_energy_and_motion": "O 60%, Si 40%; stretches Si–O"}, {"frequency_cm-1": 1014, "symmetry": "Ag", "allowed_in": "Raman", "gruneisen_parameter": 0.48, "slope_cm-1_per_GPa": 4.8, "kinetic_energy_and_motion": "O 66%, Si 34%; stretches Si–O"}, {"frequency_cm-1": 1022, "symmetry": "Ag", "allowed_in": "Raman", "gruneisen_parameter": 0.3, "slope_cm-1_per_GPa": 3.0, "kinetic_energy_and_motion": "O 73%, Si 27%; stretches Si–O"}, {"frequency_cm-1": 1034, "symmetry": "Ag", "allowed_in": "Raman", "gruneisen_parameter": 0.55, "slope_cm-1_per_GPa": 5.7, "kinetic_energy_and_motion": "O 73%, Si 27%; stretches Si–O"}, {"frequency_cm-1": 1037, "symmetry": "Au", "allowed_in": "infrared", "gruneisen_parameter": 0.56, "slope_cm-1_per_GPa": 5.8, "kinetic_energy_and_motion": "O 72%, Si 28%; stretches Si–O"}, {"frequency_cm-1": 1041, "symmetry": "Au", "allowed_in": "infrared", "gruneisen_parameter": 0.52, "slope_cm-1_per_GPa": 5.4, "kinetic_energy_and_motion": "O 63%, Si 37%; stretches Si–O"}, {"frequency_cm-1": 1050, "symmetry": "Ag", "allowed_in": "Raman", "gruneisen_parameter": 0.2, "slope_cm-1_per_GPa": 2.1, "kinetic_energy_and_motion": "O 78%, Si 22%; stretches Si–O"}, {"frequency_cm-1": 1059, "symmetry": "Au", "allowed_in": "infrared", "gruneisen_parameter": 0.11, "slope_cm-1_per_GPa": 1.1, "kinetic_energy_and_motion": "O 79%, Si 21%; stretches Si–O"}, {"frequency_cm-1": 1124, "symmetry": "Ag", "allowed_in": "Raman", "gruneisen_parameter": 0.12, "slope_cm-1_per_GPa": 1.3, "kinetic_energy_and_motion": "O 82%, Si 18%; stretches Si–O"}, {"frequency_cm-1": 1131, "symmetry": "Au", "allowed_in": "infrared", "gruneisen_parameter": 0.15, "slope_cm-1_per_GPa": 1.6, "kinetic_energy_and_motion": "O 81%, Si 19%; stretches Si–O"}], "bulk_modulus_GPa": 101, "percent_change_of_axes_for_1_percent_of_volume": {"a": 0.36, "b": 0.31, "c": 0.39}}, "measured": ["Measured on Mn2Si2O6 (clinopyroxene P21/c): bulk modulus 102 GPa."], "ground_state": {"method": "r²SCAN+U", "program": "dft", "energy_above_hull_meV_per_atom": 0, "magnetic_order": "ferrimagnetic", "kind_of_order_is_decided_in_this_method": false}, "notes_on_the_results": {"notes": ["A separate calculation of its harmonic spectrum, by frozen waves, found no imaginary mode at its own wavevectors.", "The remaining notes are on the crystal's structure and ground state.", "The magnetic order is undecided, since the lowest states are too close to rank with confidence.", "The gap depends on the order: in r²SCAN+U and on the same k-points, another state, with opposed spins and no net moment, has a gap that is 0.08 eV wider."]}, "run_times": {"this_property": ["r²SCAN+U relaxation in a fixed cell, 11 runs (50 atoms, 84 k-points, spin-polarised): from 4.1 min (3 steps) to 21 min (6 steps) on 16 vCPUs, summing to 91 min.", "r²SCAN+U finite-difference Γ-point phonons with their ground state, 3 runs (50 atoms, 18 k-points, spin-polarised): 85 to 88 min each on 16 vCPUs (AMD EPYC), summing to 4.3 h.", "Together these used 93 vCPU-hours."]}}